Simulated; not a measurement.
{"formula": "Ta6Mn7", "space_group": "R-3m", "property": "relaxed structure and formation energy", "method": {"name": "r²SCAN", "program": "dft", "known_error": "On magnetic metals in our tests, it missed measured formation enthalpies by 0.08 eV per atom and volumes by 2% on average. Its competing phases and elements may have used any of our builds. Put on one zero, their energies agreed within 0.13 meV per atom in nine of ten, but about one magnetic run in fifty ended in another state."}, "notes": ["A learned potential took the relaxation's first steps, and DFT finished it. No distortion of lower symmetry was looked for, except any that an order of spins or orbitals brings, so the crystal may be unstable against one.", "The values with spin–orbit coupling rest on a further run, with no atom moved and the spins started along c. All the others leave it out.", "The hull is built from a list of measured and predicted phases of these elements, in the same method. Most of those were relaxed by a learned potential and then loosely by DFT, which in a few left the potential's cell as it was.", "In our tests the cohesive energies of 22 transition metals missed by 0.4 eV per atom on average, and a compound carries its elements' errors in proportion.", "The states at the Fermi level are averaged over about 0.1 eV.", "A label such as Ta1 counts that element's sites, in the structure's order.", "The formation energy is relative to bcc Ta and antiferromagnetic δ-Mn (lower in r²SCAN than its usual form).", "Our list of phases has no other structure of this formula, so none was compared.", "r²SCAN can give a metal moments that are too large, or that the real one lacks, and can choose the wrong order."], "caution": "Some of these results are doubtful; see the notes after them.", "structure": {"cell": {"a": 4.975, "c": 27.131}, "sites": [["Ta", "6c", 0, 0, 0.1632], ["Ta", "6c", 0, 0, 0.3518], ["Ta", "6c", 0, 0, 0.4525], ["Mn", "3a", 0, 0, 0], ["Mn", "18h", 0.1636, 0.8364, 0.7411]], "relaxed_in": "r²SCAN", "before_relaxation": {"source": "a calculated one from the Alexandria database", "space_group": "R-3m", "cell": {"a": 4.859, "c": 27.008}, "sites": [["Ta", "6c", 0, 0, 0.1665], ["Ta", "6c", 0, 0, 0.3481], ["Ta", "6c", 0, 0, 0.4505], ["Mn", "3a", 0, 0, 0], ["Mn", "18h", 0.1645, 0.8355, 0.7407]]}}, "values": {"formation_energy_eV_per_atom": -0.085, "energy_above_hull_meV_per_atom": 36, "cohesive_energy_eV_per_atom": 5.5, "band_gap_eV": 0.0, "states_at_fermi_level_per_eV_per_atom": 0.83, "unenhanced_sommerfeld_coefficient_mJ_per_K2_per_mol_of_atoms": 1.95, "density_g_per_cm3": 12.6, "volume_Å3_per_atom": 14.91, "magnetic_order": "antiferromagnetic", "kind_of_order_is_decided_in_this_method": true, "net_moment_μB_per_formula_unit": 0.0, "formation_energy_with_spin_orbit_eV_per_atom": -0.091, "band_gap_with_spin_orbit_eV": 0.0, "states_at_fermi_level_with_spin_orbit_per_eV_per_atom": 0.85, "dimensions_of_bonding": 3, "is_polar": false, "nearest_neighbours_Å": {"Mn–Mn": 2.44, "Ta–Ta": 2.58, "Ta–Mn": 2.77}, "neighbours": {"Ta1": "6 Mn (3 at 2.82 and 3 at 2.95 Å) and 9 Ta (3 at 2.88, 3 at 3.11 and 3 at 3.19 Å)", "Ta2": "4 Ta (1 at 2.73 and 3 at 3.04 Å) and 12 Mn (3 at 2.89 and 9 at 2.92 Å)", "Ta3": "8 Ta (2 at 2.58 to 2.73 and 6 at 3.11 to 3.19 Å) and 6 Mn at 2.77 Å", "Mn1": "6 Mn at 2.49 Å and 6 Ta at 2.92 Å [icosahedron]", "Mn2": "5 Mn (2 at 2.44, 1 at 2.49 and 2 at 2.53 Å) and 7 Ta at 2.77 to 2.95 Å [icosahedron]"}, "lowest_mixture_of_other_formulas": [{"formula": "TaMn", "space_group": "Pm-3m", "share_of_atoms": 0.923, "formation_energy_eV_per_atom": -0.131, "structure_is_by_analogy": true}, {"formula": "Mn", "share_of_atoms": 0.077}], "energy_above_that_mixture_meV_per_atom": 36}, "notes_on_the_results": {"notes": ["The relaxed crystal is itself among the listed phases, one built by analogy with a form of Ta₆Fe₇.", "In its magnetic order, a distortion strains the crystal by up to 0.9% and shifts atoms by up to 0.06 Å, which is averaged out in the structure that is given."]}, "run_times": {"relaxation_and_ground_state": ["The learned potential PET-OMat, first guess at the structure, which DFT may not use (13 atoms): 10 s on 4 vCPUs (AMD EPYC).", "r²SCAN single point (13 atoms, 50 k-points, spin-polarised): 3.2 min on 4 vCPUs (Intel Xeon).", "r²SCAN single point (13 atoms, 256 k-points, spin-polarised, light settings): 28 s on 16 vCPUs (Intel Xeon).", "r²SCAN relaxation, 9 runs (spin-polarised): from 20 s (13 atoms, 256 k-points, 7 steps) to 91 s (26 atoms, 120 k-points, 7 steps) on 16 vCPUs, summing to 8.2 min.", "r²SCAN single point, 5 runs (13 atoms, 256 k-points, light settings): from 9 s to 42 s (spin-polarised) on 4 vCPUs, summing to 2.0 min.", "r²SCAN single point, 25 runs (spin-polarised): from 8 s (13 atoms, 256 k-points, light settings) to 86 s (26 atoms, 128 k-points, light settings) on 16 vCPUs, summing to 13 min.", "r²SCAN single point with band energies (26 atoms, 240 k-points, bands at 182 k-points, spin-polarised): 2.1 min on 16 vCPUs (AMD EPYC).", "r²SCAN single point with density of states (26 atoms, 64 k-points, 512-point k-mesh for the density of states, spin-polarised): 71 s on 16 vCPUs (AMD EPYC).", "r²SCAN+SOC single point with density of states (26 atoms, 64 k-points, 512-point k-mesh for the density of states): 3.7 min on 16 vCPUs (AMD EPYC).", "Together these used 8.0 vCPU-hours."]}}